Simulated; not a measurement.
{"about": "The threshold displacement energy is the least kinetic energy that one atom of a crystal has to be given for a defect to be left behind. It decides which ions and electrons damage the crystal in plasma etching, ion implantation and electron microscopy, and it depends strongly on the direction of the kick.", "case": "O, bonded to 6 Mg, in MgO (rock salt structure), kicked in one direction (random direction 1, along [−0.73 −0.14 −1], 37° from pointing at a bonded neighbour)", "series": ["Displacing O, bonded to 6 Mg, in MgO (rock salt structure), as the kick's direction (indexed in cubic axes) changes", "Displacing an atom X, bonded to 6 A, in crystals AX of the rock salt structure, with the kick's direction fixed (random direction 1, along [−0.73 −0.14 −1], 37° from pointing at a bonded neighbour), as the crystal changes"], "method": "Born–Oppenheimer molecular dynamics in r²SCAN, in VASP (plane waves to 400 eV, the PAW files Mg, O_GW_new, the Γ point alone, no spin, and Gaussian smearing of 0.1 eV), in a cell of 184 atoms at the lattice constants of r²SCAN. One atom of the relaxed crystal is given the kick, and our own velocity Verlet integrator moves the atoms on VASP's forces. Friction on the half of the atoms that lie farthest from the kick stands in for the rest of the crystal. A trajectory ends once every atom is back on a site of its own element, though not necessarily its first one, or once the damage has stopped changing. What is left is then relaxed, and counts as damage if an atom is still out of place and the cell lies over 0.5 eV above the perfect one. The kick is raised in strides of 20%, or more while no atom gets far, and the first stride that leaves damage is halved. Where an atom first went over 1.8 bonds and came back, at under two thirds of the threshold, the kicks 9.5% on either side are tried too.", "limits": "The nuclei are classical and start at rest, with no thermal or zero-point motion, which would blur the threshold. The electrons stay in their lowest state without spin, so excited states and doping play no part. The cell as a whole is neutral, though a vacancy and an interstitial in it can take opposite charges. Damage counts as lasting if it's still there at the end, however small the barrier to its healing, so much of it may not survive at room temperature. A stronger kick doesn't always leave more damage, and a narrow window of damage can be missed between the kicks that were tried, or below them.", "tests_of_the_method": "The cell's size, the friction and the rules for ending a trajectory were tested without DFT, on 180 thresholds in eight classical models of Si, diamond, SiC, GaN, CdTe, quartz and MgO, against longer runs in cells of about 4,000 atoms with no friction, and with the damage relaxed in both. Of the thresholds for any damage, 60% were the same and 86% within 20%, but 8% differed by over a factor of 1.5, and those for a vacancy and an interstitial did about as well. In the same models a search in steps of 9.5% found a lower window of damage in a tenth of the cases, a median 30% lower. The PAW files' errors at short range are from two free atoms' energy in r²SCAN, in VASP at 400 eV, less that with all electrons, in PySCF. Of 24 relaxed vacancy–interstitial pairs that were drawn at random (in Al2O3, AlN, GaAs, Ge, MgO, Si3N4, SiC, SiGe, SiO2), and run for 0.5 ps at about 250 K, 24 lasted. ", "lab_check": "In oxides this method missed its check against measurements. It sets r²SCAN's least threshold for a vacancy and an interstitial, over 10 to 16 directions, against one study's least threshold for each atom, as measured by irradiation with electrons: Al in Al2O3, 16.4 against 18 eV (−9%, Radiation Effects 74, 181 (1983)); O in Al2O3, 21.6 against 76 eV (−72%, Radiation Effects 74, 181 (1983)); O in MgO, 19.7 against 49 eV (−60%, J. Chem. Phys. 90, 807 (1989)). Other measurements for O in Al2O3 run from 40 to 90 eV. The median error is 60%, against a pass mark of 25%. Of the 3 pairs whose measured values differ by a factor of 1.5 or more, 3 are in the right order, against a mark of 80%, and the error in their log ratios is 81% of those ratios' size, against a mark of 50%. That is 3 of the 6 atoms that were planned, and the rest were left out for their cost and their little use in chips. Our damage may be among any element and has to last only a picosecond or less, whereas a measurement is put down to one element, and sees only defects that last far longer. The cause of the miss isn't known. These lowest pairs were each run for 0.5 ps at about 280 K and at 890 K. That of O in Al2O3 healed in one of its two runs, but the next lowest, at 23.7 eV, lasted, as did the other two.", "crystal_in_r²SCAN": {"name": "MgO (rock salt structure)", "axes_in_which_directions_are_indexed_Å": {"a": [4.195, 0.0, 0.0], "b": [0.0, 4.195, 0.0], "c": [0.0, 0.0, 4.195]}, "volume_per_atom_Å³": 9.23, "masses_Da": {"Mg": 24.3, "O": 16.0}, "shortest_distance_between_the_supercell's_images_Å": 12.9, "the_struck_atom's_bonds_Å": {"Mg": [2.1, 2.1, 2.1, 2.1, 2.1, 2.1]}, "the_struck_atom's_Bader_charge": -1.66, "mean_Bader_charges": {"Mg": 1.66, "O": -1.66}}, "direction": {"name": "random direction 1, along [−0.73 −0.14 −1], 37° from pointing at a bonded neighbour", "unit_vector": [-0.585, -0.109, -0.804], "atoms_near_its_line": [{"element": "Mg", "ahead_Å": 0.23, "aside_Å": 2.09}, {"element": "Mg", "ahead_Å": 1.23, "aside_Å": 1.7}, {"element": "Mg", "ahead_Å": 1.69, "aside_Å": 1.25}, {"element": "O", "ahead_Å": 2.91, "aside_Å": 0.56}, {"element": "Mg", "ahead_Å": 3.14, "aside_Å": 1.83}, {"element": "Mg", "ahead_Å": 4.6, "aside_Å": 0.92}, {"element": "O", "ahead_Å": 4.83, "aside_Å": 1.76}]}, "threshold_displacement_energy_in_r²SCAN": {"for_any_lasting_damage": {"eV": 26.0, "between_eV": [24.8, 27.1]}, "for_a_vacancy_and_an_interstitial": {"eV": 26.0, "between_eV": [24.8, 27.1]}, "about": "Each is the middle of the two kicks that it lies between. The second needs an empty site: one that is left over when as many sites as possible are each given an atom of their own, within 0.8 of their shortest bond, or 0.65 for an atom of another element that has a nearer site. The second is usually sought up to three times the first, or 153 eV. The first also counts switched bonds and swapped atoms, if they cost over 0.5 eV. Either counts damage among any of the crystal's elements, and not only the struck one."}, "kicks_tried_in_r²SCAN": [{"kick_eV": 11.9, "outcome": "no damage: the crystal healed", "farthest_move_of_the_struck_atom_Å": 1.31, "most_kinetic_energy_of_another_atom_eV": 1.9, "fs": 49, "steps": 24, "drift_in_energy_as_percent_of_the_kick": 1.5}, {"kick_eV": 17.2, "outcome": "no damage: the crystal healed", "farthest_move_of_the_struck_atom_Å": 1.78, "most_kinetic_energy_of_another_atom_eV": 2.6, "fs": 85, "steps": 43, "drift_in_energy_as_percent_of_the_kick": 1.9}, {"kick_eV": 20.6, "outcome": "no damage: the crystal healed", "farthest_move_of_the_struck_atom_Å": 2.34, "most_kinetic_energy_of_another_atom_eV": 3.0, "fs": 134, "steps": 61, "drift_in_energy_as_percent_of_the_kick": 2.2}, {"kick_eV": 24.8, "outcome": "no damage: the crystal healed", "farthest_move_of_the_struck_atom_Å": 3.23, "most_kinetic_energy_of_another_atom_eV": 3.8, "fs": 203, "steps": 87, "drift_in_energy_as_percent_of_the_kick": 1.7}, {"kick_eV": 27.1, "outcome": "damage (empty sites: 1 O; atoms between sites or sharing one: 2 O)", "farthest_move_of_the_struck_atom_Å": 3.41, "most_kinetic_energy_of_another_atom_eV": 5.6, "stored_energy_eV": 10.04, "fs": 202, "steps": 83, "drift_in_energy_as_percent_of_the_kick": 1.0}, {"kick_eV": 29.7, "outcome": "damage (empty sites: 1 O; atoms between sites or sharing one: 2 O)", "farthest_move_of_the_struck_atom_Å": 3.39, "most_kinetic_energy_of_another_atom_eV": 7.7, "stored_energy_eV": 10.06, "fs": 258, "steps": 103, "drift_in_energy_as_percent_of_the_kick": 2.4}], "course_of_the_weakest_damaging_kick_in_r²SCAN": {"kick_eV": 27.1, "columns": ["fs", "the struck atom's distance from its site, Å", "its kinetic energy, eV", "the cell's potential energy, eV"], "rows": [[2.49, 0.45, 25.73, 1.38], [3.74, 0.66, 23.8, 3.28], [5.66, 0.97, 19.26, 7.59], [8.45, 1.36, 13.1, 11.95], [12.72, 1.82, 9.28, 12.45], [19.03, 2.38, 4.51, 13.86], [28.47, 2.89, 1.83, 17.95], [42.75, 3.32, 1.23, 20.08], [63.63, 3.26, 0.32, 20.54], [93.4, 2.92, 0.97, 17.64], [138.93, 2.58, 0.64, 16.56]], "highest_potential_energy": {"eV": 21.04, "as_percent_of_the_kick": 78, "fs": 50.6, "the_struck_atom's_distance_from_its_site_Å": 3.41}, "most_kinetic_energy_of_another_atom": {"element": "O", "eV": 5.63, "fs": 20.3}, "closest_approaches_Å": {"Mg–Mg": 2.28, "Mg–O": 1.42, "O–O": 1.25}, "error_of_the_PAW_files_for_two_free_atoms_that_close_as_percent_of_the_kick": {"Mg–O": 0.8, "O–O": 0.3}}, "what_it_leaves_in_r²SCAN": {"kick_eV": 27.1, "the_struck_atom_ends": "sharing a site of O with an atom of O, 3.0 Å from its start", "empty_sites": [{"element": "O", "from_the_struck_atom's_site_Å": 0.0}], "atoms_out_of_place": 2, "those_atoms": [{"atom": "the struck O (number 1)", "moved_Å": 3.05, "nearest_site": "O", "from_that_site_Å": 0.71, "from_the_nearest_empty_site_or_its_periodic_image_Å": 3.05, "shares_that_site_with_number": 135, "neighbours_Å": [["O", 1.42], ["Mg", 1.92], ["Mg", 1.92], ["Mg", 1.92]]}, {"atom": "another O (number 135)", "moved_Å": 0.71, "nearest_site": "O", "from_that_site_Å": 0.71, "from_the_nearest_empty_site_or_its_periodic_image_Å": 3.07, "shares_that_site_with_number": 1, "neighbours_Å": [["O", 1.42], ["Mg", 1.91], ["Mg", 1.92], ["Mg", 1.93]]}], "atoms_that_took_a_like_atom's_site": 0, "stored_energy_eV": 10.04, "stored_as_percent_of_the_kick": 37}, "energies_by_method": {"about": "Single points in VASP, without spin, on the r²SCAN structures from the kick of 27.1 eV, each less the perfect cell's energy in the same method. They show how far the methods agree on the energies behind the threshold, and aren't thresholds themselves.", "potential_energy_of_its_highest_frame": {"r²SCAN": {"eV": 21.04}, "PBEsol": {"eV": 19.84, "percent_over_r²SCAN": -5.7}, "RPBE": {"eV": 20.93, "percent_over_r²SCAN": -0.6}, "HSE06": {"eV": 20.52, "percent_over_r²SCAN": -2.5}, "with_other_settings": {"r²SCAN on four k-points": {"eV": 21.07, "percent_over_r²SCAN": 0.1}}, "the_methods_agree_on_its_sign": true}, "energy_stored_in_the_relaxed_damage": {"r²SCAN": {"eV": 10.04}, "PBEsol": {"eV": 9.31, "percent_over_r²SCAN": -7.3}, "RPBE": {"eV": 9.83, "percent_over_r²SCAN": -2.1}, "HSE06": {"eV": 9.67, "percent_over_r²SCAN": -3.7}, "with_other_settings": {"r²SCAN on four k-points": {"eV": 10.08, "percent_over_r²SCAN": 0.4}}, "the_methods_agree_on_its_sign": true}, "spin": "In r²SCAN, a start from parallel moments on the atoms around the damage finds no lower state with spin."}, "projectiles_from_r²SCAN's_threshold_for_any_damage": {"about": "The least energy with which each could hand a free atom of this element 26.0 eV, in one head-on collision. These aren't a real ion's thresholds: it loses energy on its way in and pushes on several atoms at once, but in a compound can hand on more by way of another element's atom.", "ions_eV": {"H": 117.0, "He": 40.6, "B": 27.0, "F": 26.2, "Ar": 31.8, "As": 44.8, "Xe": 67.1}, "electron_keV": 163.0}, "structures": {"about": "Lengths are in Å, positions are Cartesian, and atoms are counted from 0.", "primitive_cell": {"symbols": ["Mg", "O"], "cell": [[0.0, 2.0975, 2.0975], [2.0975, 0.0, 2.0975], [2.0975, 2.0975, 0.0]], "positions": [[0.0, 0.0, 0.0], [2.0975, 2.0975, 2.0975]]}, "struck_atom_of_the_primitive_cell": 1, "supercell_in_primitive_vectors": [[5, -2, -3], [3, 3, -2], [4, -2, 2]], "struck_atom_of_the_supercell": {"number": 1, "starts_at": [2.098, 2.098, 2.098]}, "supercell_after_the_kick_of_27.1_eV": {"symbols": ["Mg", "O", "Mg", "O", "Mg", "O", "Mg", "O", "Mg", "O", "Mg", "O", "Mg", "O", "Mg", "O", "Mg", "O", "Mg", "O", "Mg", "O", "Mg", "O", "Mg", "O", "Mg", "O", "Mg", "O", "Mg", "O", "Mg", "O", "Mg", "O", "Mg", "O", "Mg", "O", "Mg", "O", "Mg", "O", "Mg", "O", "Mg", "O", "Mg", "O", "Mg", "O", "Mg", "O", "Mg", "O", "Mg", "O", "Mg", "O", "Mg", "O", "Mg", "O", "Mg", "O", "Mg", "O", "Mg", "O", "Mg", "O", "Mg", "O", "Mg", "O", "Mg", "O", "Mg", "O", "Mg", "O", "Mg", "O", "Mg", "O", "Mg", "O", "Mg", "O", "Mg", "O", "Mg", "O", "Mg", "O", "Mg", "O", "Mg", "O", "Mg", "O", "Mg", "O", "Mg", "O", "Mg", "O", "Mg", "O", "Mg", "O", "Mg", "O", "Mg", "O", "Mg", "O", "Mg", "O", "Mg", "O", "Mg", "O", "Mg", "O", "Mg", "O", "Mg", "O", "Mg", "O", "Mg", "O", "Mg", "O", "Mg", "O", "Mg", "O", "Mg", "O", "Mg", "O", "Mg", "O", "Mg", "O", "Mg", "O", "Mg", "O", "Mg", "O", "Mg", "O", "Mg", "O", "Mg", "O", "Mg", "O", "Mg", "O", "Mg", "O", "Mg", "O", "Mg", "O", "Mg", "O", "Mg", "O", "Mg", "O", "Mg", "O", "Mg", "O", "Mg", "O", "Mg", "O"], "cell": [[-10.4877, 4.1951, 6.2926], [2.0975, 2.0975, 12.5853], [0.0, 12.5853, 4.1951]], "positions": [[-0.02, -0.15, 0.01], [-0.4, 1.69, 0.41], [-0.04, 2.08, 2.26], [2.09, 4.2, 4.2], [0.0, 6.3, 2.11], [2.1, 8.39, 4.19], [-2.13, 2.09, 4.23], [0.0, 4.2, 6.29], [0.0, 4.2, 4.21], [2.1, 6.3, 6.28], [-0.01, 2.1, 6.31], [2.1, 4.2, 8.35], [-4.2, 4.19, 4.2], [-2.1, 6.29, 6.29], [-2.1, 6.29, 4.19], [0.0, 8.38, 6.3], [0.0, 8.38, 4.2], [2.1, 10.48, 6.29], [-2.1, 4.19, 6.29], [0.0, 6.29, 8.38], [0.0, 6.29, 6.29], [2.1, 8.41, 8.36], [-0.01, 4.2, 8.38], [2.11, 6.37, 10.4], [-6.28, 4.19, 6.29], [-4.19, 6.29, 8.39], [-4.18, 6.29, 6.29], [-2.1, 8.38, 8.4], [-2.1, 8.38, 6.3], [0.0, 10.46, 8.42], [-0.01, 10.46, 6.33], [2.1, 12.58, 8.4], [-4.19, 4.19, 8.39], [-2.09, 6.29, 10.49], [-2.09, 6.29, 8.39], [0.0, 8.39, 10.49], [0.0, 8.39, 8.4], [2.1, 10.5, 10.49], [-2.11, 4.19, 10.48], [0.01, 6.28, 12.59], [0.02, 6.29, 10.49], [2.1, 8.43, 12.58], [-0.15, 4.18, 12.6], [2.09, 6.29, 14.68], [-8.24, 6.31, 6.24], [-6.28, 8.4, 8.39], [-6.27, 8.42, 6.29], [-4.2, 10.48, 8.4], [-4.2, 10.49, 6.3], [-2.11, 12.57, 8.42], [-2.11, 12.57, 6.31], [-0.01, 14.68, 8.44], [-8.41, 4.18, 8.39], [-6.29, 6.29, 10.49], [-6.26, 6.29, 8.4], [-4.19, 8.39, 10.49], [-4.19, 8.39, 8.39], [-2.1, 10.48, 10.49], [-2.1, 10.48, 8.4], [0.0, 12.58, 10.5], [-0.01, 12.56, 8.42], [2.1, 14.68, 10.49], [-6.29, 4.2, 10.48], [-4.19, 6.29, 12.58], [-4.19, 6.29, 10.49], [-2.09, 8.39, 12.58], [-2.09, 8.39, 10.49], [0.0, 10.49, 12.59], [0.0, 10.48, 10.5], [2.1, 12.59, 12.59], [-4.2, 4.2, 12.58], [-2.1, 6.29, 14.68], [-2.11, 6.3, 12.58], [0.01, 8.39, 14.68], [-0.01, 8.4, 12.58], [2.1, 10.49, 14.68], [-2.12, 4.19, 14.71], [0.0, 6.29, 16.79], [-0.01, 6.28, 14.68], [2.1, 8.39, 16.78], [-8.39, 8.41, 8.37], [-6.29, 10.49, 10.49], [-6.29, 10.49, 8.39], [-4.2, 12.58, 10.49], [-4.2, 12.58, 8.4], [-2.11, 14.68, 10.5], [-8.38, 6.29, 10.52], [-6.29, 8.39, 12.58], [-6.29, 8.39, 10.48], [-4.19, 10.49, 12.58], [-4.19, 10.49, 10.49], [-2.1, 12.59, 12.59], [-2.1, 12.58, 10.5], [0.0, 14.69, 12.59], [-6.29, 6.29, 12.59], [-4.17, 8.39, 14.65], [-4.19, 8.39, 12.57], [-2.09, 10.49, 14.67], [-2.1, 10.49, 12.58], [0.0, 12.58, 14.68], [0.0, 12.59, 12.59], [2.1, 14.69, 14.69], [-4.19, 6.29, 14.68], [-2.09, 8.39, 16.77], [-2.09, 8.39, 14.67], [0.0, 10.48, 16.78], [0.0, 10.49, 14.68], [2.09, 12.54, 16.78], [-8.39, 12.59, 8.39], [-6.3, 14.68, 10.49], [-6.3, 14.69, 8.4], [-4.19, 16.78, 10.49], [-8.39, 10.49, 10.49], [-6.29, 12.59, 12.58], [-6.29, 12.58, 10.49], [-4.2, 14.68, 12.59], [-4.2, 14.68, 10.5], [-2.1, 16.78, 12.58], [-8.39, 8.39, 12.58], [-6.28, 10.5, 14.66], [-6.29, 10.49, 12.58], [-4.19, 12.59, 14.67], [-4.2, 12.59, 12.58], [-2.1, 14.68, 14.68], [-2.1, 14.68, 12.59], [0.01, 16.78, 14.69], [-8.39, 6.28, 14.67], [-6.22, 8.4, 16.69], [-6.26, 8.4, 14.65], [-4.18, 10.49, 16.76], [-4.19, 10.49, 14.67], [-2.12, 12.56, 16.78], [-2.1, 12.58, 14.68], [-0.08, 14.6, 16.79], [0.0, 14.68, 14.7], [2.49, 17.19, 16.36], [-6.29, 6.31, 16.77], [-4.15, 8.39, 18.86], [-4.17, 8.4, 16.74], [-2.09, 10.49, 18.88], [-2.1, 10.48, 16.77], [-0.01, 12.56, 18.89], [-0.03, 12.56, 16.79], [2.08, 14.6, 18.96], [-8.38, 14.67, 10.49], [-6.29, 16.78, 12.58], [-8.39, 12.59, 12.58], [-6.29, 14.69, 14.68], [-6.3, 14.68, 12.59], [-4.2, 16.78, 14.68], [-8.38, 10.52, 14.65], [-6.28, 12.61, 16.76], [-6.29, 12.59, 14.67], [-4.2, 14.68, 16.78], [-4.2, 14.69, 14.68], [-2.14, 16.78, 16.78], [-8.38, 8.4, 16.62], [-6.22, 10.57, 18.86], [-6.28, 10.5, 16.76], [-4.18, 12.61, 18.88], [-4.2, 12.58, 16.77], [-2.12, 14.68, 18.89], [-2.12, 14.66, 16.79], [-0.08, 16.77, 18.96], [-8.39, 14.68, 14.68], [-6.29, 16.78, 16.78], [-8.38, 12.61, 16.75], [-6.29, 14.69, 18.88], [-6.29, 14.69, 16.77], [-4.2, 16.78, 18.88], [-8.37, 10.63, 18.86], [-6.29, 12.59, 20.98], [-6.26, 12.62, 18.87], [-4.2, 14.69, 20.98], [-4.19, 14.69, 18.88], [-2.12, 16.78, 21.0], [-8.39, 16.78, 16.78], [-6.29, 18.88, 18.87], [-8.39, 14.69, 18.88], [-6.3, 16.78, 20.98], [-6.29, 16.78, 18.88], [-4.19, 18.88, 20.97], [-8.39, 16.77, 20.97], [-6.3, 18.88, 23.06]]}}, "run_times": ["r²SCAN relaxation of the crystal's own cell in VASP (2 atoms): 17 s on 16 vCPUs (AMD EPYC).", "r²SCAN relaxation in VASP (184 atoms): 409 s on 32 vCPUs (AMD EPYC).", "a leg of a r²SCAN trajectory in VASP, 9 runs (184 atoms): 699 to 3,661 s each on 32 vCPUs (AMD EPYC, Intel Xeon).", "r²SCAN relaxation after a trajectory, in VASP, 2 runs (184 atoms): 637 to 786 s each on 32 vCPUs (AMD EPYC, Intel Xeon).", "single points in VASP (r²SCAN, PBEsol, RPBE), 3 runs (184 atoms): 160 to 186 s each on 32 vCPUs (AMD EPYC, Intel Xeon).", "single point in VASP (r²SCAN), 4 runs (184 atoms): 245 to 385 s each on 32 vCPUs (AMD EPYC, Intel Xeon).", "single points in VASP (r²SCAN, HSE06), 3 runs (184 atoms): 731 to 904 s each on 32 vCPUs (AMD EPYC, Intel Xeon).", "r²SCAN single point in VASP, with Bader's charges by critic2 (184 atoms): 137 s on 32 vCPUs (AMD EPYC)."]}